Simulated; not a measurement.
{"formula": "KBe2PH2", "space_group": "Cmcm", "property": "band gap", "method": {"name": "HSE06, without phonons or spin–orbit coupling, but for the values that name the coupling", "program": "dft", "known_error": "In our tests on 150 semiconductors to which it gave 1 to 4 eV, HSE06 missed the measured gap by 0.3 eV on average, and was up to about 1 eV too narrow in ionic ones."}, "notes": ["Coordinates of k are in the reciprocal axes of the conventional cell."], "structure": {"cell": {"a": 6.917, "b": 11.982, "c": 4.342}, "sites": [["K", "4c", 0, 0.1767, 0.25], ["Be", "8e", 0.3349, 0, 0], ["P", "4c", 0, 0.6238, 0.25], ["H", "8g", 0.2057, 0.9532, 0.25]], "relaxed_in": "r²SCAN", "starting_structure": "a calculated one from the Alexandria database"}, "values": {"band_gap_eV": 3.34, "gap_type": "indirect", "valence_top_at": "Γ", "conduction_bottom_at": "zone-boundary point k = (0, 1, 0)", "least_direct_gap_eV": 3.53, "least_direct_gap_at": "zone-boundary point k = (0, 1, 0)", "band_gap_with_spin_orbit_eV": 3.34}, "ground_state": {"method": "r²SCAN", "program": "dft", "energy_above_hull_meV_per_atom": 0, "band_gap_eV": 2.92, "magnetic_order": "none"}, "notes_on_the_results": {"notes": ["Spin–orbit coupling doesn't change the gap in r²SCAN on this structure, and so is taken not to change HSE06's."]}, "run_times": {"this_property": ["HSE06 single point with band energies (12 atoms, 48 k-points, bands at 2 k-points): 8 s on 16 vCPUs (AMD EPYC).", "r²SCAN+SOC single point with band energies (12 atoms, 48 k-points, with a search for the band edges over many further k-points): 6 s on 16 vCPUs (AMD EPYC).", "Together these used 3.7 vCPU-minutes.", "Of these, the runs added for a study of the band edges with spin–orbit coupling (methods run: r²SCAN+SOC) used 96 vCPU-seconds.", "A calculation may also rest on runs that weren't added for it."]}}